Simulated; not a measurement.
{"formula": "YPS", "space_group": "Pnma", "property": "surface energy and band edges", "of": {"face": "(1 0 1)", "termination": "Y, with Y at 0.15 Å and S at 0.26 Å beneath it as cut"}, "method": {"name": "r²SCAN on a slab, with HSE06 for the band edges that are marked so", "program": "dft", "known_error": "In our tests on ten faces, ionisation energies were on average 0.4 eV off in HSE06 and 0.8 in r²SCAN, and up to 1.1 and 1.7 too low (MgO), and seven faces' affinities 0.3 and 0.4 eV off on average, and up to 0.9 and 1.2; the surface energy is untested."}, "notes": ["The band edges are the crystal's own, and leave out the face's states in the gap.", "The cut breaks 8.5 Y–P (3.10 to 3.13 Å) and 8.5 Y–S (2.74 to 2.83 Å) bonds per nm², for the two new faces together.", "The slab is bare and stoichiometric. A learned potential (PET-OMat) chose its cut and starting positions, from which r²SCAN relaxed it, with its middle held. A reconstruction may have been missed."], "structure": {"cell": {"a": 5.378, "b": 5.335, "c": 16.744}, "sites": [["Y", "4c", 0.0124, 0.25, 0.147], ["Y", "4c", 0.4855, 0.25, 0.8619], ["P", "8d", 0.2043, 0.5386, 0.9972], ["S", "4c", 0.0089, 0.25, 0.3162], ["S", "4c", 0.4867, 0.25, 0.6888]], "relaxed_in": "r²SCAN", "starting_structure": "a calculated one from the Materials Project", "slab": {"atoms": 72, "thickness_A": 15.4, "surface_cell": {"a": 5.34, "b": 17.59, "gamma": 90.0}}}, "values": {"surface_energy_J_per_m2": 0.71, "ionisation_energy_eV": 4.1, "electron_affinity_eV": 3.58, "ionisation_energy_hse06_eV": 4.28, "electron_affinity_hse06_eV": 3.38, "gap_at_face_eV": 0.36, "filled_surface_states_above_valence_top_eV": 0.16, "tensile_surface_stress_averaged_over_directions_N_per_m": 0.9, "outer_atoms_move_out_from_slab_middle_A": {"Y": -0.34}}, "ground_state": {"method": "r²SCAN", "program": "dft", "energy_above_hull_meV_per_atom": 0, "magnetic_order": "none"}, "notes_on_the_results": {"notes": ["The remaining notes are on the crystal's structure and ground state.", "At its size, the gap in r²SCAN is typically 20 to 40% too narrow, by our tests, and can be under half the real one."]}, "run_times": {"this_property": ["The learned potential PET-OMat, first guess at the structure, which DFT may not use (24 atoms): 8 s on 4 vCPUs (Intel Xeon).", "The learned potential PET-OMat, screening and relaxations of candidate slabs, 3 runs (at most 128 atoms): from 56 s (1 face) to 5.5 min (12 faces) on 16 vCPUs (AMD EPYC), summing to 8.7 min.", "r²SCAN relaxation in a fixed cell, 7 runs (cell with vacuum): from 19 s (24 atoms, 25 k-points, 5 steps) to 2.3 min (72 atoms, 21 k-points, 6 steps) on 16 vCPUs (AMD EPYC), summing to 7.3 min.", "r²SCAN single point, 3 runs (cell with vacuum): from 22 s (24 atoms, 9 k-points) to 50 s (24 atoms, 36 k-points) on 4 vCPUs (AMD EPYC), summing to 1.8 min.", "r²SCAN single point, 10 runs: from 10 s (24 atoms, 108 k-points) to 2.3 min (72 atoms, 44 k-points, cell with vacuum) on 16 vCPUs (AMD EPYC), summing to 6.8 min.", "r²SCAN single point with band energies, 3 runs (cell with vacuum): from 73 s (72 atoms, 12 k-points, bands at 18 k-points) to 3.8 min (72 atoms, 44 k-points, bands at 18 k-points) on 16 vCPUs (AMD EPYC), summing to 6.3 min.", "r²SCAN single point with band energies (24 atoms, 36 k-points, bands at 1 k-point): 21 s on 4 vCPUs (AMD EPYC).", "HSE06 single point with band energies (24 atoms, 36 k-points, bands at 3 k-points): 32 s on 32 vCPUs (AMD EPYC).", "HSE06 single point, 3 runs (cell with vacuum): from 2.2 min (24 atoms, 9 k-points) to 41 min (48 atoms, 8 k-points) on 16 vCPUs (AMD EPYC), summing to 54 min.", "Together these used 22 vCPU-hours.", "These runs were for 3 cuts of its faces together."]}}